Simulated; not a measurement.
{"formula": "La8CuAu2", "space_group": "C2/m", "property": "orbital make-up of the electronic states", "method": {"name": "r²SCAN, with Löwdin's projections of the states", "program": "our DFT code", "known_error": "In our tests on 61 crystals, our DFT code and VASP agreed within 0.05 eV on a centre and 1 point on a share nine times in ten, but another choice of orbitals often changes a share by 10 to 60% of itself, and typically moves a centre by 0.1 eV, or by 0.3 for an early metal's d and 0.7 for a metal's p."}, "notes": ["Our DFT code projects the states on free atoms' orbitals, made orthogonal by Löwdin's method, and our own script averages over energy, so counts and shares are approximate.", "A shell's centre is the mean energy of the middle 80% of its filled states, over all its element's atoms, and its marks are the means around their 10% and 90% points. Its count includes its share of the bonds, so a formally empty shell has one too.", "Energies are from the Fermi level, and states are counted down to −12 eV, or −17 for La 5d. A shell may have gaps between its marks, so its centre is a mean and needn't be a level. Weight in a distant band can pull a mark far out, and the centre too.", "Densities of states are of both spins, and are converged to about 5%, except beside narrow peaks and in dips. Those at the Fermi level are averaged over about 0.1 eV, so beside a steep edge they take in its tail.", "The rest of the states lies in shells that aren't named, such as most elements' outer s, or in no orbital, as between the atoms. Most metals' empty p shells aren't projected on, so their neighbours' counts and shares take in part of that weight.", "The d shell of La is wide enough to take in part of the neighbours' states, so its weight in the filled states and at the Fermi level can be too high.", "The f shell of La is empty in the free atom, so its count is mixed in from other states, and its weight in the filled states and at the Fermi level depends much on the projection.", "These states are calculated without spin–orbit coupling, which would split Au 5d."], "structure": {"cell": {"a": 19.172, "b": 5.242, "c": 7.075, "beta": 108.98}, "sites": [["La", "4i", 0.0867, 0, 0.4656], ["La", "4i", 0.1691, 0, 0.0064], ["La", "4i", 0.2994, 0, 0.6595], ["La", "4i", 0.4796, 0, 0.211], ["Cu", "2a", 0, 0, 0], ["Au", "4i", 0.3289, 0, 0.2593]], "relaxed_in": "r²SCAN", "starting_structure": "a calculated one from the Alexandria database"}, "values": {"filled_shells": {"La 5d": {"electrons_per_atom": 2.3, "centre_eV": -1.28, "lower_mark_eV": -4.2, "upper_mark_eV": -0.3}, "La 4f": {"electrons_per_atom": 0.1, "centre_eV": -1.09, "lower_mark_eV": -4.5, "upper_mark_eV": -0.1}, "Cu 3d": {"electrons_per_atom": 9.7, "centre_eV": -3.06, "lower_mark_eV": -3.2, "upper_mark_eV": -2.9}, "Au 5d": {"electrons_per_atom": 9.4, "centre_eV": -4.98, "lower_mark_eV": -5.1, "upper_mark_eV": -4.9}}, "states_at_the_fermi_level_per_eV_per_atom": 0.9, "mean_states_per_eV_per_atom_in_ranges_from_the_fermi_level": {"−1.5 to 0 eV": 1.03, "−0.3 to 0 eV": 0.92, "0 to 0.3 eV": 1.06, "0 to 1.5 eV": 1.48}, "shares_at_the_fermi_level_percent": {"La 5d": 72, "La 4f": 10, "Au 5d": 1, "Cu 3d": 1, "the rest": 17}, "states_at_the_fermi_level_per_eV_per_atom_of_its_element": {"La 5d": 0.88, "La 4f": 0.12, "Cu 3d": 0.1, "Au 5d": 0.062}}, "ground_state": {"method": "r²SCAN", "program": "our DFT code", "energy_above_hull_meV_per_atom": 15, "magnetic_order": "none"}, "notes_on_the_results": {"notes": ["Within 1.5 eV of the Fermi level the density of states, per eV and atom and averaged over about 0.1 eV, is highest (2.44) at the upper end of that range. Within 1.5 eV of the Fermi level it is lowest (0.84) at −1.40 eV."]}, "run_times": {"this_property": ["Our DFT code, r²SCAN single point with density of states (11 atoms, 294 k-points, 1,690-point k-mesh for the density of states): 2.3 min on 16 vCPUs (AMD EPYC)."]}}